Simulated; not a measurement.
{"formula": "C6H6AgClO4", "space_group": "Cmcm", "property": "band gap", "method": {"name": "HSE06, without phonons or spin–orbit coupling, but for the values that name the coupling", "program": "dft"}, "notes": ["Coordinates of k are in the reciprocal axes of the conventional cell."], "structure": {"cell": {"a": 7.779, "b": 7.714, "c": 11.773}, "sites": [["Ag", "4c", 0, 0.0291, 0.25], ["H", "8e", 0.319, 0, 0], ["H", "16h", 0.1602, 0.2139, 0.6164], ["C", "8e", 0.1798, 0, 0], ["C", "16h", 0.0904, 0.1169, 0.5682], ["O", "8f", 0, 0.3329, 0.15], ["O", "8g", 0.1515, 0.5533, 0.25], ["Cl", "4c", 0, 0.4439, 0.25]], "relaxed_in": "r²SCAN+rVV10", "starting_structure": "a measured one from the Crystallography Open Database"}, "values": {"band_gap_eV": 4.3, "gap_type": "indirect", "valence_top_at": "zone-boundary point k = (1, 0, 0)", "conduction_bottom_at": "Γ", "least_direct_gap_eV": 4.47, "least_direct_gap_at": "Γ", "band_gap_with_spin_orbit_eV": 4.28}, "ground_state": {"method": "r²SCAN+rVV10", "program": "dft", "energy_above_hull_meV_per_atom": 669, "band_gap_eV": 3.46, "magnetic_order": "none"}, "notes_on_the_results": {"notes": ["The gap with spin–orbit coupling is HSE06's, less the 0.02 eV that the coupling takes from the gap in r²SCAN on this structure."], "on_the_method": {"known_error": "In our tests on crystals other than halides to which it gave 4 to 6 eV, HSE06 missed 14 measured band gaps by 0.4 eV on average, nearly always too narrow, and 28 edges of absorption by as much, either way."}}, "run_times": {"this_property": ["HSE06 single point with band energies (36 atoms, 16 k-points, bands at 3 k-points): 23 s on 16 vCPUs (AMD EPYC).", "r²SCAN single point (36 atoms, 36 k-points): 15 s on 4 vCPUs (AMD EPYC).", "r²SCAN single point (36 atoms, 100 k-points): 12 s on 16 vCPUs (AMD EPYC).", "r²SCAN single point with band energies, 2 runs (36 atoms, 36 k-points): 7 s (bands at 9 k-points) and 13 s (bands at 39 k-points) on 16 vCPUs (AMD EPYC).", "r²SCAN+SOC single point with band energies (36 atoms, 36 k-points, with a search for the band edges over many further k-points): 18 s on 16 vCPUs (AMD EPYC).", "Together these used 20 vCPU-minutes.", "Of these, the runs added for a study of the band edges with spin–orbit coupling (methods run: r²SCAN, r²SCAN+SOC) used 14 vCPU-minutes.", "A calculation may also rest on runs that weren't added for it."]}}